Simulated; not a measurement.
{"material": "amorphous SiO₂/largely crystalline HfO₂ with an oxide layer of 50% Ba and 50% Rb", "family": "dipole layers between amorphous silica and largely crystalline hafnia", "design": {"dopant": "Ba", "codopant": "Rb", "share": 50}, "added_cations_1e14_per_cm2": {"Ba": 3.63, "Rb": 3.63}, "method": "Learned potentials made this structure. NEP89 quenched the two films, and PET-MAD relaxed them, and then, with every mass set to 25 u, melted the middle of the stack at 5000 K, held it at 3200 K for 4.5 ps, cooled it to 1400 K in 9 ps and then to 100 K, and relaxed it. r²SCAN at 500 eV (PAW, Γ point, dipole correction) then relaxed it for up to 12 steps, towards 0.12 eV/Å. Atoms tagged 0 stayed where the potentials put them, and those tagged 2 moved as one body. The undoped stacks' and crystalline oxides' values were calculated beforehand in the DFT code, with the same PAW files. A threshold shift is the vacuum step of a blank, which is the same stack with a layer of HfO₂, less this stack's.", "check_against_measurements": "This method missed its check: for six elements, differences between mean shifts were 0.32 V off, where 0.25 was allowed and predicting no change gives 0.44. That supports a large change's direction, and not its size. The other quantities are unchecked. No measured shift was compared for Ba. No measured shift was compared for Rb.", "limits": "There is no silicon channel, gate metal or fixed charge, and the layer was put at the interface by hand. The potentials have no explicit long-range electrostatics. PET-MAD's energies favour large dipoles more than r²SCAN's do, so it probably exaggerates differences between layers. The slab's free faces can set its gap. The melt's height is fixed by an assumed volume for each oxide, which the added thickness mostly repeats.", "note": "This is one small glass. Its step scatters from glass to glass by 0.6 to 1.2 V, depending on the layer, so only the mean of many is a prediction. A state's shares are as the DFT code divides it among the atoms, and another division would give other shares.", "zero_of_the_shifts": "The blank only adds HfO₂ to HfO₂, which should shift nothing, yet its vacuum step lies 0.26 ± 0.05 V from that of the stack with no layer, for an unknown cause. So the zero of these shifts is unsure by about that much, and those from the blank were mostly more negative than the measured ones.", "threshold_shift_of_all_cells_V": {"mean": -1.64, "standard_error": 0.106, "cells": 126, "mean_from_the_stack_with_no_layer": -1.378}, "r2SCAN": {"vacuum_step_hafnia_less_silica_eV": 1.137, "slab_gap_eV": 3.265, "highest_filled_state_shares": {"Si": 0.0, "O": 0.93, "Hf": 0.04, "Rb": 0.0, "Ba": 0.02}, "lowest_empty_state_shares": {"Si": 0.2, "O": 0.72, "Hf": 0.0, "Rb": 0.07, "Ba": 0.0}, "threshold_shift_V": -3.442, "largest_force_left_eV_per_angstrom": 0.818, "dopants": {"Ba": {"effective_coordination_number": 4.9, "oxygen_bond_angstrom": 2.653, "share_of_its_oxygens_on_Si": 0.47, "share_of_its_oxygens_on_Hf": 0.63}, "Rb": {"effective_coordination_number": 3.64, "oxygen_bond_angstrom": 2.8, "share_of_its_oxygens_on_Si": 0.88, "share_of_its_oxygens_on_Hf": 0.12}}, "Si_O_Si_bridges": 44, "oxygens_on_one_Si": 8, "O_O_bonds": 0}, "structure_from_the_learned_potentials": {"cell_angstrom": [10.5, 10.5, 30.0], "elements": "Si O Si Si Si O O Si O O Si O O O O O Si O Si O O O O Si O Si Si O O O O Si O O O Si Si Si O O O Si Si Si Si O Si O O O O O O Si O O Si O O O O O O O O O Si O O Si O O Hf Hf O O O O Hf O Hf O O O O O O O Hf O O O O Hf Hf O O O Hf Hf O O Hf Hf O O O Hf O O O O O O O Hf Hf O Hf O O O O O O O O Hf O Hf O Hf Hf O O Hf O Hf O Hf O Hf Hf O Rb Ba O O O O Ba Rb Rb O Ba Ba Rb O", "tags": "00010100000110000111010101100011010000111011011010101100001101001110101121222121112211121121222212212221221122112221221111221112121121122122111111111111111111", "positions_angstrom": [[4.517, 4.554, 6.398], [3.075, 4.313, 7.091], [4.161, 9.939, 6.415], [7.838, 8.405, 14.644], [8.043, 7.101, 6.481], [4.263, 10.093, 14.453], [4.951, 3.144, 5.742], [3.866, 0.668, 8.896], [1.1, 3.578, 8.758], [8.564, 9.489, 8.847], [5.426, 1.963, 6.758], [6.806, 9.657, 14.508], [0.325, 7.948, 12.313], [9.339, 2.092, 8.486], [1.422, 2.11, 6.651], [8.844, 5.83, 5.884], [1.598, 0.598, 7.231], [7.35, 7.144, 13.761], [5.371, 10.467, 11.47], [6.685, 10.266, 10.539], [9.036, 8.365, 6.543], [5.988, 1.543, 15.347], [6.899, 2.22, 7.324], [0.211, 5.009, 14.246], [2.257, 0.732, 8.71], [6.829, 6.392, 11.07], [8.002, 9.336, 10.393], [7.51, 6.721, 7.978], [4.508, 1.939, 8.112], [8.569, 0.456, 6.589], [9.783, 3.547, 10.674], [1.676, 7.116, 12.791], [5.689, 4.797, 7.505], [4.792, 7.485, 14.288], [2.621, 10.382, 6.196], [6.006, 6.187, 8.277], [9.541, 4.578, 6.6], [8.461, 1.982, 7.105], [4.776, 9.073, 12.067], [5.825, 6.0, 9.826], [2.26, 6.32, 11.576], [9.264, 9.726, 7.379], [5.738, 0.381, 14.342], [4.096, 8.747, 13.54], [1.624, 3.633, 7.205], [4.256, 0.668, 10.461], [10.123, 9.353, 12.746], [5.227, 0.574, 5.944], [7.502, 7.823, 10.713], [0.638, 4.596, 6.34], [0.549, 0.022, 13.242], [5.017, 7.252, 7.556], [9.225, 8.996, 14.069], [5.906, 6.366, 13.834], [9.304, 4.631, 8.233], [4.519, 5.859, 5.407], [5.155, 7.275, 5.93], [0.322, 10.137, 7.424], [7.374, 5.543, 20.549], [2.555, 8.366, 13.427], [6.736, 7.377, 5.546], [9.576, 5.621, 15.242], [4.384, 8.617, 5.509], [4.37, 9.854, 8.055], [10.128, 5.078, 12.683], [8.181, 3.258, 12.887], [8.931, 4.255, 11.964], [8.979, 3.137, 6.083], [9.17, 9.722, 11.43], [10.008, 3.449, 9.118], [5.718, 6.163, 12.208], [8.042, 5.348, 11.11], [3.701, 2.972, 23.073], [1.77, 6.658, 20.511], [8.944, 1.561, 22.588], [3.703, 1.6, 24.547], [1.954, 4.09, 22.771], [3.618, 0.053, 20.923], [0.202, 2.976, 23.068], [7.179, 2.801, 20.932], [5.468, 1.322, 20.377], [0.264, 8.362, 16.994], [5.449, 1.562, 22.587], [3.699, 6.86, 24.518], [0.339, 5.36, 17.712], [2.036, 7.852, 18.961], [7.275, 0.374, 20.22], [1.956, 9.347, 22.759], [5.588, 6.838, 20.397], [5.649, 2.702, 18.782], [7.201, 4.42, 24.591], [0.181, 8.045, 20.877], [3.698, 4.418, 24.593], [0.204, 8.23, 23.039], [5.449, 5.568, 24.157], [8.95, 4.087, 22.776], [7.946, 5.262, 17.763], [3.707, 9.656, 24.577], [8.954, 0.306, 24.165], [0.213, 9.206, 18.979], [5.449, 4.088, 22.781], [0.203, 4.42, 24.586], [7.204, 8.227, 23.043], [3.781, 3.738, 18.87], [0.2, 6.86, 24.511], [5.447, 6.815, 22.565], [3.731, 2.635, 20.821], [8.878, 6.835, 20.523], [5.458, 9.345, 22.762], [1.954, 6.82, 22.561], [0.181, 0.185, 20.614], [2.368, 5.005, 19.673], [7.198, 1.602, 24.548], [0.206, 9.658, 24.577], [0.203, 1.601, 24.538], [9.016, 1.357, 20.278], [3.705, 8.228, 23.041], [7.198, 6.86, 24.52], [7.132, 4.057, 19.246], [3.691, 7.702, 20.942], [3.548, 4.348, 17.094], [10.462, 5.511, 20.467], [8.945, 6.816, 22.562], [7.208, 9.657, 24.582], [5.184, 5.121, 19.469], [5.144, 7.968, 18.821], [9.459, 0.196, 18.406], [1.953, 5.568, 24.15], [9.056, 7.786, 18.798], [7.199, 2.974, 23.074], [0.302, 2.731, 20.924], [9.362, 6.589, 17.05], [8.951, 5.568, 24.152], [1.971, 10.366, 18.782], [7.194, 8.029, 20.936], [5.456, 0.306, 24.166], [1.957, 1.564, 22.586], [0.423, 3.984, 19.182], [8.954, 9.345, 22.76], [1.957, 0.306, 24.163], [5.769, 5.039, 14.636], [1.929, 1.287, 20.433], [3.632, 9.276, 19.397], [4.9, 0.181, 18.767], [1.197, 2.238, 12.199], [0.434, 0.098, 15.864], [9.026, 3.025, 18.984], [0.77, 3.569, 14.589], [1.4, 6.189, 14.142], [1.892, 2.593, 18.809], [7.656, 3.564, 15.387], [3.68, 3.14, 14.855], [3.836, 4.427, 10.824], [5.694, 0.901, 12.745], [7.042, 9.645, 17.933], [2.577, 6.546, 16.674], [0.075, 6.8, 9.894], [7.998, 7.952, 16.155]]}, "structure_after_r2SCAN": {"cell_angstrom": [10.5, 10.5, 30.0], "elements": "Si O Si Si Si O O Si O O Si O O O O O Si O Si O O O O Si O Si Si O O O O Si O O O Si Si Si O O O Si Si Si Si O Si O O O O O O Si O O Si O O O O O O O O O Si O O Si O O Hf Hf O O O O Hf O Hf O O O O O O O Hf O O O O Hf Hf O O O Hf Hf O O Hf Hf O O O Hf O O O O O O O Hf Hf O Hf O O O O O O O O Hf O Hf O Hf Hf O O Hf O Hf O Hf O Hf Hf O Rb Ba O O O O Ba Rb Rb O Ba Ba Rb O", "tags": "00010100000110000111010101100011010000111011011010101100001101001110101121222121112211121121222212212221221122112221221111221112121121122122111111111111111111", "positions_angstrom": [[4.517, 4.554, 6.398], [3.075, 4.313, 7.091], [4.161, 9.939, 6.415], [7.93, 8.418, 14.685], [8.043, 7.101, 6.481], [4.445, 10.291, 14.452], [4.951, 3.144, 5.742], [3.866, 0.668, 8.896], [1.1, 3.578, 8.758], [8.564, 9.489, 8.847], [5.426, 1.963, 6.758], [6.949, 9.69, 14.378], [0.517, 8.239, 11.974], [9.339, 2.092, 8.486], [1.422, 2.11, 6.651], [8.844, 5.83, 5.884], [1.598, 0.598, 7.231], [7.252, 7.026, 14.271], [5.43, 10.594, 11.453], [6.665, 10.362, 10.432], [9.036, 8.365, 6.543], [6.241, 1.594, 15.355], [6.899, 2.22, 7.324], [0.392, 5.299, 14.203], [2.257, 0.732, 8.71], [6.877, 6.488, 11.033], [7.978, 9.425, 10.359], [7.51, 6.721, 7.978], [4.508, 1.939, 8.112], [8.569, 0.456, 6.589], [9.804, 3.62, 10.676], [1.79, 7.462, 12.713], [5.689, 4.797, 7.505], [4.71, 7.652, 14.335], [2.621, 10.382, 6.196], [6.006, 6.187, 8.277], [9.541, 4.578, 6.6], [8.461, 1.982, 7.105], [4.883, 9.212, 12.091], [5.854, 5.999, 9.835], [2.509, 6.535, 11.665], [9.264, 9.726, 7.379], [5.954, 0.496, 14.293], [4.156, 8.965, 13.55], [1.624, 3.633, 7.205], [4.252, 0.726, 10.463], [10.091, 9.427, 12.611], [5.227, 0.574, 5.944], [7.521, 7.918, 10.679], [0.638, 4.596, 6.34], [0.314, 0.154, 13.265], [5.017, 7.252, 7.556], [9.233, 8.671, 13.77], [5.772, 6.492, 13.881], [9.304, 4.631, 8.233], [4.519, 5.859, 5.407], [5.155, 7.275, 5.93], [0.322, 10.137, 7.424], [7.802, 5.807, 20.601], [2.594, 8.762, 13.342], [6.736, 7.377, 5.546], [9.745, 5.711, 15.29], [4.384, 8.617, 5.509], [4.37, 9.854, 8.055], [10.207, 5.248, 12.661], [8.254, 3.442, 12.952], [9.008, 4.392, 11.99], [8.979, 3.137, 6.083], [9.11, 9.907, 11.371], [10.008, 3.449, 9.118], [5.829, 6.535, 12.237], [8.086, 5.448, 11.134], [4.089, 3.23, 23.203], [2.166, 6.927, 20.629], [9.332, 1.819, 22.718], [4.091, 1.857, 24.677], [2.342, 4.348, 22.901], [4.01, 0.295, 21.043], [0.59, 3.233, 23.198], [7.576, 3.053, 21.065], [5.836, 1.557, 20.512], [0.628, 8.38, 17.04], [5.838, 1.819, 22.717], [4.087, 7.117, 24.648], [0.623, 5.477, 17.768], [2.427, 8.069, 19.033], [7.672, 0.632, 20.367], [2.344, 9.604, 22.889], [5.989, 7.08, 20.549], [6.029, 2.936, 18.914], [7.59, 4.678, 24.722], [0.579, 8.318, 20.969], [4.086, 4.675, 24.723], [0.593, 8.488, 23.169], [5.838, 5.826, 24.287], [9.338, 4.345, 22.906], [8.173, 5.432, 17.753], [4.096, 9.914, 24.707], [9.342, 0.563, 24.295], [0.619, 9.437, 19.06], [5.838, 4.345, 22.911], [0.592, 4.678, 24.716], [7.592, 8.484, 23.173], [4.18, 4.016, 19.054], [0.589, 7.117, 24.641], [5.835, 7.072, 22.695], [4.115, 2.875, 20.945], [9.284, 7.107, 20.658], [5.847, 9.602, 22.892], [2.342, 7.077, 22.691], [0.515, 0.454, 20.662], [2.719, 5.266, 19.762], [7.587, 1.86, 24.679], [0.594, 9.915, 24.707], [0.592, 1.859, 24.668], [9.362, 1.657, 20.498], [4.094, 8.485, 23.171], [7.587, 7.118, 24.65], [7.507, 4.29, 19.357], [4.069, 7.96, 21.063], [4.029, 4.548, 17.238], [10.857, 5.779, 20.558], [9.334, 7.074, 22.692], [7.596, 9.914, 24.712], [5.575, 5.347, 19.671], [5.518, 8.162, 18.955], [9.855, 0.294, 18.353], [2.341, 5.826, 24.28], [9.432, 7.934, 18.866], [7.587, 3.231, 23.204], [0.693, 2.984, 21.058], [9.675, 6.714, 17.134], [9.339, 5.825, 24.282], [2.363, 10.597, 18.933], [7.588, 8.29, 21.043], [5.845, 0.563, 24.296], [2.346, 1.821, 22.716], [0.805, 4.219, 19.324], [9.342, 9.602, 22.89], [2.345, 0.563, 24.293], [5.435, 5.035, 14.355], [2.312, 1.521, 20.563], [4.017, 9.501, 19.519], [5.294, 0.409, 18.889], [1.196, 2.339, 12.34], [0.033, -0.148, 15.824], [9.402, 3.263, 19.143], [1.267, 3.993, 14.464], [1.346, 6.679, 14.09], [2.294, 2.837, 18.938], [7.478, 3.899, 15.414], [3.4, 2.475, 15.872], [4.066, 4.33, 12.1], [5.844, 1.041, 12.698], [7.426, 9.756, 18.207], [2.826, 6.64, 16.704], [0.532, 6.641, 9.845], [8.422, 8.323, 16.177]]}, "run_times": ["melt and quench of 2 cells with the learned potential PET-MAD, 64 runs (158 atoms): 2,030 to 7,822 s each on 4 vCPUs (AMD EPYC, Intel Xeon).", "r²SCAN relaxation, 126 runs (158 atoms): 132 to 1,208 s each on 16 vCPUs (AMD EPYC, Intel Xeon).", "HSE06 single point, 4 runs (158 atoms): 403 to 913 s each on 16 vCPUs (AMD EPYC, Intel Xeon)."]}